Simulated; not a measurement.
{"formula": "FeCoNi2", "space_group": "I4/mmm", "property": "electric field gradients and quadrupole couplings", "method": {"name": "r²SCAN", "program": "our DFT code", "known_error": "In our tests on 74 crystals, none a known magnet or with a U, 83 quadrupole couplings lay typically 10% from the measured ones, but small ones can be far off, and in four salts with nearly degenerate d orbitals Fe's Mössbauer splittings were mostly 1.6 to 3 times too large."}, "notes": ["The gradients are for atoms at rest. Vzz is the tensor's principal value of largest size. A coupling is the size of eQVzz/h, for the isotope's tabulated quadrupole moment Q (Stone, IAEA, INDC(NDS)-0833, 2021).", "The gradient at Ni is less sure than the known error says. In our repeats of gradients over 0.3 × 10²¹ V/m² that passed our other checks, our DFT code's and VASP's sizes differed by over a quarter at 17 of 48 sites of Ni and 12 of 44 of Ir, against 4% of all others.", "The gradients are those of the magnetic state, whose order, uneven filling of the orbitals or slight distortion can give a site a gradient or an asymmetry that the structure's symmetry forbids. Where it makes a site's atoms differ, the largest is given. An NQR line leaves out the hyperfine field of that order, which would split it.", "The remaining notes are on the crystal's structure and ground state.", "r²SCAN puts the magnetic metals Cr, Fe and Co too low in energy beside many of their compounds, so one that has been made can seem unstable, most of all where that element is among its competing phases.", "r²SCAN can give a metal moments that are too large, or that the real one lacks, and can choose the wrong order."], "caution": "Some of these results are doubtful; see the notes after them.", "structure": {"cell": {"a": 3.484, "c": 7.164}, "sites": [["Fe", "2a", 0, 0, 0], ["Co", "2b", 0, 0, 0.5], ["Ni", "4d", 0, 0.5, 0.25]], "relaxed_in": "r²SCAN", "starting_structure": "a calculated one from the Alexandria database"}, "values": {"sites": {"Fe": {"Vzz_1e21_V_per_m2": 0.24, "asymmetry": 0.0}, "Co": {"Vzz_1e21_V_per_m2": -2.5, "asymmetry": 0.0, "Vzz_axis": "along c", "isotope": "59Co", "quadrupole_coupling_size_MHz": 25.4, "highest_NQR_line_MHz": 5.45}, "Ni": {"Vzz_1e21_V_per_m2": -0.63, "asymmetry": 0.0, "isotope": "61Ni", "quadrupole_coupling_size_MHz": 2.49, "highest_NQR_line_MHz": 1.24}}}, "ground_state": {"method": "r²SCAN", "program": "our DFT code", "energy_above_hull_meV_per_atom": 27, "magnetic_order": "ferromagnetic"}, "notes_on_the_results": {"notes": ["By Löwdin's projections, Co's d orbitals hold 7.78 electrons, and dxy + dx²−y² − (dxz + dyz)/2 − dz² is −0.07, with z along the axis of Vzz. These counts move charge from anions to cations, so they compare only between sites with like neighbours, and to about 0.03 electron. A positive imbalance makes Vzz more positive, but uneven p orbitals, which aren't counted, often outweigh it.", "At Fe and Ni, a coarser mesh of k-points may change the gradient by up to a quarter, or by 0.04 × 10²¹ V/m² where it is small."]}, "run_times": {"this_property": ["Our DFT code, r²SCAN single point with electric field gradients, 2 runs (4 atoms, spin-polarised): 56 s (9,216 k-points) and 1.7 min (25,725 k-points) on 16 vCPUs (AMD EPYC).", "Our DFT code, r²SCAN single point (4 atoms, 4,800 k-points, spin-polarised): 76 s on 4 vCPUs (AMD EPYC).", "Together these used 47 vCPU-minutes."]}}